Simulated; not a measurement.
{"series": "Capture at the levels of Sn_Hf–v_Hf in monoclinic HfO₂", "what_changes": "the charge", "about": "These values are gathered from the members' own records, and the series may have further members that aren't given here. A pair of members is compared in the methods that have both. The methods disagree on it if two put it in opposite orders, each by more than any stated margin, and it's otherwise too close to tell if one is within that margin. Signs are counted likewise. A percentage is null where the mean size is within the margin. Agreement between methods doesn't show that they're right.", "quantities": [{"quantity": "the level above the valence band, in eV", "methods_and_checks": ["DFT, in supercells of 120 to 224 sites, with the screened hybrid HSE06, r²SCAN with 1/ε∞ of exact exchange (DD-r²SCAN), the middle-range hybrid HISS and plain r²SCAN. Each has its own band edges and its own curves, along the line between the two charges' minima. A small v is a vacancy. HSE06's levels passed their lab check, missing 55 measured ones, mostly in Si, Ge and GaN, by 0.13 eV on average (10% of the gap), while HISS's and r²SCAN's failed it. HSE06's differences within a host missed by 0.14 eV, nearly their own mean size, its only three in oxides were about 0.4 eV too shallow, and no gate oxide or silicon nitride was checked."], "members": [{"member": "(0/-1)", "note": "Its own record has further notes.", "HSE06": 1.17, "DD-r²SCAN": 1.68, "HISS": 1.76, "r²SCAN": 0.43}, {"member": "(-1/-2)", "HSE06": 2.03, "DD-r²SCAN": 2.44, "HISS": 2.55, "r²SCAN": 1.22}], "agreement": {"margin": 0.03, "all methods": {"on_each_member's_sign": {"disagree": 0}, "on_each_pair's_order": {"disagree": 0}}, "DD-r²SCAN against HSE06": {"on_each_member's_sign": {"disagree": 0}, "on_each_pair's_order": {"disagree": 0}, "mean_difference": 0.46, "mean_absolute_difference_as_percent_of_the_mean_size": 28.8, "mean_absolute_difference_in_changes_between_members_as_percent_of_their_mean_size": 11.6}, "HISS against HSE06": {"on_each_member's_sign": {"disagree": 0}, "on_each_pair's_order": {"disagree": 0}, "mean_difference": 0.555, "mean_absolute_difference_as_percent_of_the_mean_size": 34.7, "mean_absolute_difference_in_changes_between_members_as_percent_of_their_mean_size": 8.1}, "r²SCAN against HSE06": {"on_each_member's_sign": {"disagree": 0}, "on_each_pair's_order": {"disagree": 0}, "mean_difference": -0.775, "mean_absolute_difference_as_percent_of_the_mean_size": 48.4, "mean_absolute_difference_in_changes_between_members_as_percent_of_their_mean_size": 8.1}}}, {"quantity": "the mean of the two charges' relaxation energies, in eV", "methods_and_checks": ["DFT, in supercells of 120 to 224 sites, with the screened hybrid HSE06, r²SCAN with 1/ε∞ of exact exchange (DD-r²SCAN), the middle-range hybrid HISS and plain r²SCAN. Each has its own band edges and its own curves, along the line between the two charges' minima. A small v is a vacancy. These missed their lab check: 20 in HSE06, mostly in GaN, were too large by 0.17 eV on average (53% of their mean), as an offset and not a factor, though changes within a host were good to 28%."], "members": [{"member": "(0/-1)", "note": "Its own record has further notes. HSE06's and r²SCAN's rest on an extended curve.", "HSE06": 1.51, "DD-r²SCAN": 1.55, "HISS": 1.64, "r²SCAN": 1.21}, {"member": "(-1/-2)", "note": "r²SCAN's rests on an extended curve.", "HSE06": 1.58, "DD-r²SCAN": 1.65, "HISS": 1.74, "r²SCAN": 1.31}], "agreement": {"margin": 0.03, "all methods": {"on_each_member's_sign": {"disagree": 0}, "on_each_pair's_order": {"disagree": 0}}, "DD-r²SCAN against HSE06": {"on_each_member's_sign": {"disagree": 0}, "on_each_pair's_order": {"disagree": 0}, "mean_difference": 0.055, "mean_absolute_difference_as_percent_of_the_mean_size": 3.6, "mean_absolute_difference_in_changes_between_members_as_percent_of_their_mean_size": 42.9}, "HISS against HSE06": {"on_each_member's_sign": {"disagree": 0}, "on_each_pair's_order": {"disagree": 0}, "mean_difference": 0.145, "mean_absolute_difference_as_percent_of_the_mean_size": 9.4, "mean_absolute_difference_in_changes_between_members_as_percent_of_their_mean_size": 42.9}, "r²SCAN against HSE06": {"on_each_member's_sign": {"disagree": 0}, "on_each_pair's_order": {"disagree": 0}, "mean_difference": -0.285, "mean_absolute_difference_as_percent_of_the_mean_size": 18.4, "mean_absolute_difference_in_changes_between_members_as_percent_of_their_mean_size": 42.9}}}, {"quantity": "the classical barrier to capturing an electron, in eV, where the level is in the gap and the curves give one under 2.5", "methods_and_checks": ["DFT, in supercells of 120 to 224 sites, with the screened hybrid HSE06, r²SCAN with 1/ε∞ of exact exchange (DD-r²SCAN), the middle-range hybrid HISS and plain r²SCAN. Each has its own band edges and its own curves, along the line between the two charges' minima. A small v is a vacancy. These missed their lab check: half of 16 in HSE06 were 0.12 to 2.3 eV where the measured activation energy is under 0.09, so a high one doesn't show that the real capture is slow."], "members": [{"member": "(0/-1)", "note": "Its own record has further notes. HSE06's, DD-r²SCAN's, HISS's and r²SCAN's rest on an extended curve."}, {"member": "(-1/-2)"}]}, {"quantity": "the classical barrier to capturing a hole, in eV, where the level is in the gap and the curves give one under 2.5", "methods_and_checks": ["DFT, in supercells of 120 to 224 sites, with the screened hybrid HSE06, r²SCAN with 1/ε∞ of exact exchange (DD-r²SCAN), the middle-range hybrid HISS and plain r²SCAN. Each has its own band edges and its own curves, along the line between the two charges' minima. A small v is a vacancy. These missed their lab check: half of 16 in HSE06 were 0.12 to 2.3 eV where the measured activation energy is under 0.09, so a high one doesn't show that the real capture is slow."], "members": [{"member": "(0/-1)", "note": "Its own record has further notes. HSE06's, DD-r²SCAN's, HISS's and r²SCAN's rest on an extended curve.", "HSE06": 0.01, "DD-r²SCAN": 0.02, "HISS": 0.01}, {"member": "(-1/-2)", "note": "HSE06's, DD-r²SCAN's, HISS's and r²SCAN's rest on an extended curve.", "HSE06": 0.06, "r²SCAN": 0.0}]}]}